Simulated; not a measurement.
{"formula": "SrB4O6F2", "space_group": "P-1", "property": "band gap under pressure", "method": {"name": "r²SCAN, from cells of slightly less and more volume with the shape and atoms relaxed, at 0 K", "program": "dft", "known_error": "In our tests of r²SCAN on nine mostly stiff crystals without moments, the gap's dE/d ln V was on average 1.0 eV from the measured one and its dE/dP 7 meV per GPa, though a soft crystal's error per GPa can be many times that."}, "notes": ["The remaining notes are on the crystal's structure and ground state.", "The gap in r²SCAN is typically 20 to 30% too narrow, by our tests."], "caution": "Some of these results are doubtful; see the notes after them.", "structure": {"cell": {"a": 6.485, "b": 6.56, "c": 9.236, "alpha": 68.4, "beta": 77.26, "gamma": 60.6}, "sites": [["Sr", "2i", 0.2064, 0.1218, 0.2667], ["B", "2i", 0.1245, 0.2281, 0.7298], ["B", "2i", 0.3178, 0.5959, 0.2801], ["B", "2i", 0.2897, 0.4318, 0.8282], ["B", "2i", 0.3492, 0.8073, 0.6997], ["O", "2i", 0.0837, 0.762, 0.2966], ["O", "2i", 0.1142, 0.4238, 0.7556], ["O", "2i", 0.2243, 0.6831, 0.8093], ["O", "2i", 0.3286, 0.0196, 0.7294], ["O", "2i", 0.3937, 0.3515, 0.3146], ["O", "2i", 0.4688, 0.6987, 0.2307], ["F", "2i", 0.2545, 0.892, 0.5452], ["F", "2i", 0.279, 0.3021, -0.008]], "relaxed_in": "r²SCAN", "starting_structure": "a calculated one from the Open Quantum Materials Database"}, "values": {"gap_slope_with_pressure_meV_per_GPa": null, "gap_slope_with_log_volume_eV": null, "least_direct_gap_slope_with_log_volume_eV": null, "hydrostatic_bulk_modulus_GPa": null}, "ground_state": {"method": "r²SCAN", "program": "dft", "energy_above_hull_meV_per_atom": 4, "band_gap_eV": 6.56, "magnetic_order": "none"}, "notes_on_the_results": {"notes": ["Under pressure the structure rearranges, with atoms moving by up to 0.12 Å, so the numbers that follow may be far off, and don't count as results. With 2% less and more volume (steps of 0.02 in ln V), and the shape and atoms relaxed, the pressure changes by +0.20 and −0.26 GPa, which is a bulk modulus of 11.6 GPa. Each 1% of volume changes a by 0.34%, b by 0.23% and c by 0.95%, and the angles too. The r²SCAN gap changes by +78 meV when squeezed and by −88 meV when stretched. Those make no single slope. The squeezed side alone gives a dE/d ln V of −3.89 eV and the stretched side −4.41, and neither counts as a result. The least direct gap changes by +80 meV when squeezed and by −92 meV when stretched. Those make no single slope. The squeezed side alone gives a dE/d ln V of −4.01 eV and the stretched side −4.60, and neither counts as a result."]}, "run_times": {"this_property": ["r²SCAN relaxation in a fixed cell, 11 runs (26 atoms, 144 k-points): from 19 s (1 step) to 72 s (6 steps) on 16 vCPUs (AMD EPYC), summing to 8.7 min.", "r²SCAN single point with band energies, 3 runs (26 atoms, 32 k-points, bands at 96 k-points): 13 to 19 s each on 16 vCPUs (AMD EPYC), summing to 49 s.", "Together these used 2.5 vCPU-hours."]}}